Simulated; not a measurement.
{"formula": "La8MgCo2", "space_group": "C2/m", "property": "orbital make-up of the electronic states", "method": {"name": "r²SCAN, with Löwdin's projections of the states", "program": "our DFT code", "known_error": "In our tests on 61 crystals, our DFT code and VASP agreed within 0.05 eV on a centre and 1 point on a share nine times in ten, but another choice of orbitals often changes a share by 10 to 60% of itself, and typically moves a centre by 0.1 eV, or by 0.3 for an early metal's d and 0.7 for a metal's p."}, "notes": ["Our DFT code projects the states on free atoms' orbitals, made orthogonal by Löwdin's method, and our own script averages over energy, so counts and shares are approximate.", "A shell's centre is the mean energy of the middle 80% of its filled states, over all its element's atoms, and its marks are the means around their 10% and 90% points. Its count includes its share of the bonds, so a formally empty shell has one too.", "Energies are from the Fermi level, and states are counted down to −12 eV, or −17 for La 5d. A shell may have gaps between its marks, so its centre is a mean and needn't be a level. Weight in a distant band can pull a mark far out, and the centre too.", "Densities of states are of both spins, and are converged to about 5%, except beside narrow peaks and in dips. Those at the Fermi level are averaged over about 0.1 eV, so beside a steep edge they take in its tail.", "The rest of the states lies in shells that aren't named, such as most elements' outer s, or in no orbital, as between the atoms. Most metals' empty p shells aren't projected on, so their neighbours' counts and shares take in part of that weight.", "The d shell of La is wide enough to take in part of the neighbours' states, so its weight in the filled states and at the Fermi level can be too high.", "The f shell of La is empty in the free atom, so its count is mixed in from other states, and its weight in the filled states and at the Fermi level depends much on the projection.", "The remaining notes are on the crystal's structure and ground state.", "r²SCAN puts the magnetic metals Cr, Fe and Co too low in energy beside many of their compounds, so one that has been made can seem unstable, most of all where that element is among its competing phases."], "caution": "The crystal's structure or ground state is in some doubt; see the notes after the results.", "structure": {"cell": {"a": 13.132, "b": 8.006, "c": 6.665, "beta": 93.54}, "sites": [["La", "4i", 0.1148, 0, 0.5655], ["La", "4i", 0.4026, 0, 0.2942], ["La", "8j", 0.1628, 0.2785, 0.1856], ["Mg", "2a", 0, 0, 0], ["Co", "4i", 0.2188, 0, 0.9793]], "relaxed_in": "r²SCAN", "starting_structure": "a calculated one from the Alexandria database"}, "values": {"filled_shells": {"La 5d": {"electrons_per_atom": 2.4, "centre_eV": -1.27, "lower_mark_eV": -2.5, "upper_mark_eV": -0.3}, "La 4f": {"electrons_per_atom": 0.1, "centre_eV": -1.12, "lower_mark_eV": -2.1, "upper_mark_eV": -0.2}, "Co 3d": {"electrons_per_atom": 7.9, "centre_eV": -1.76, "lower_mark_eV": -2.2, "upper_mark_eV": -1.1}}, "states_at_the_fermi_level_per_eV_per_atom": 0.95, "mean_states_per_eV_per_atom_in_ranges_from_the_fermi_level": {"−1.5 to 0 eV": 1.14, "−0.3 to 0 eV": 0.92, "0 to 0.3 eV": 0.97, "0 to 1.5 eV": 1.46}, "shares_at_the_fermi_level_percent": {"La 5d": 72, "La 4f": 8, "Co 3d": 7, "the rest": 13}, "states_at_the_fermi_level_per_eV_per_atom_of_its_element": {"La 5d": 0.94, "La 4f": 0.1, "Co 3d": 0.38}}, "ground_state": {"method": "r²SCAN", "program": "our DFT code", "energy_above_hull_meV_per_atom": 84, "magnetic_order": "ferromagnetic", "kind_of_order_is_decided_in_this_method": false}, "notes_on_the_results": {"notes": ["Within 1.5 eV of the Fermi level the density of states, per eV and atom and averaged over about 0.1 eV, is highest (2.35) at the upper end of that range. Within 1.5 eV of the Fermi level it is lowest (0.86) at −0.25 eV.", "The remaining notes are on the crystal's structure and ground state.", "The magnetic order is undecided, since the lowest states are too close to rank with confidence. DFT often gives a metal weak moments that the real one lacks, so this one's may not be real."]}, "run_times": {"this_property": ["Our DFT code, r²SCAN single point with density of states (11 atoms, 150 k-points, 10×10×10 k-mesh for the density of states, spin-polarised): 3.0 min on 16 vCPUs (AMD EPYC)."]}}